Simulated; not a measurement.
{"formula": "Rh4AuIn5", "space_group": "P4/mmm", "property": "band gap", "method": {"name": "HSE06, without phonons or spin–orbit coupling", "program": "dft", "known_error": "In our tests HSE06 closed several narrow gaps, of up to 0.3 eV, and an optical one of 0.75 eV. A zero can also be false where the real crystal has a lower symmetry."}, "values": {"band_gap_eV": 0.0, "band_gap_with_spin_orbit_eV": null}, "structure": {"cell": {"a": 3.154, "c": 17.194}, "sites": [["Rh", "2g", 0, 0, 0.2108], ["Rh", "2g", 0, 0, 0.4043], ["Au", "1a", 0, 0, 0], ["In", "1d", 0.5, 0.5, 0.5], ["In", "2h", 0.5, 0.5, 0.1144], ["In", "2h", 0.5, 0.5, 0.3075]], "relaxed_in": "r²SCAN", "starting_structure": "a calculated one from the Alexandria database"}, "ground_state": {"method": "r²SCAN", "program": "dft", "energy_above_hull_meV_per_atom": 39, "band_gap_eV": 0.0, "band_gap_with_spin_orbit_eV": 0.0, "magnetic_order": "none"}, "notes_on_the_results": {"notes": ["HSE06 with spin–orbit coupling wasn't run, since so plain a metal would have no gap with it either."]}, "run_times": {"this_property": ["HSE06 single point with band energies (10 atoms, 98 k-points, bands at 9 k-points): 16 s on 16 vCPUs (AMD EPYC)."]}}